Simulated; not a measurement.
{"material": "amorphous Si₄₆Ge₂₉Al₁₃B₁₂ oxide", "family": "silicate glasses and oxynitrides", "design": {"base": "Si", "second": "B", "second_percent": 12, "third": "Ge", "third_percent": 29, "fourth": "Al", "fourth_percent": 13, "nitrogen": 0}, "nominal_atomic_percent": {"Al": 4.52, "B": 4.17, "Ge": 10.09, "O": 65.22, "Si": 16.0}, "method": "One cell of this glass, which learned potentials quenched from the melt and DFT then relaxed. One cell's values scatter about the glass's. Springs kept the hot anions from pairing. So fast a quench leaves more disorder than a real glass has, and the composition may really crystallise or unmix. VASP then calculated the cells in r²SCAN+rVV10 at one k-point, without spin. A learned potential proposes how the ions follow a strain or a field, and directions in which it slides are pinned. That can leave one cell's modulus a fifth too high. The moduli are Voigt's averages, an upper bound. Neighbours are counted within 1.32 times the cation's usual distance to its three nearest anions, and their means are over the cations. The mean bond length averages each kind of bond's median. The formation energy is from the elements' crystals and molecules, with no correction. The electrons' responses are plain r²SCAN's. The spectrum is of independent electrons on a finer mesh, with the empty bands raised by HSE06's shift. Tauc's line is fitted where α is 30,000 to 100,000 per cm, and no gap is given where it ends well below the cells' lowest transitions. The index is at 633 nm, from ε∞ in a finite field, with that spectrum's dispersion.", "check_against_measurements": {"summary": "Against measurements on dense films and bulk glasses of oxides and oxynitrides, this method's mean error, and its root-mean-square error in a change, were: density 1% low and 5% (45 cases); Young's modulus 18% low and 21% (29 cases); index 1% high and 3% (34 cases); dielectric constant κ 3% low and 37% (76 cases); Tauc gap 13% low and 23% (31 cases, and 1 with no value). Over amorphous materials of all sorts, they were 1% high and 2% for 50 bond lengths, and 1% high and 13% for 53 coordination numbers. No formation energy or thermal conductivity was compared.", "properties": {"density": {"bar": "met", "least_change_taken_as_resolved": "12%"}, "Young's modulus": {"bar": "missed, with an error in a change of 21% (23% among films), against a bar of 11% and 64% for predicting no change", "least_change_taken_as_resolved": "26%"}, "refractive index": {"bar": "missed, with an error in a change of 4.1% among films, against a bar of 3.5% and 19% for predicting no change", "least_change_taken_as_resolved": "7%"}, "dielectric constant κ": {"bar": "missed, with an error in a change of 37% (45% among films), against a bar of 15% and 90% for predicting no change", "least_change_taken_as_resolved": "57%"}, "Tauc gap": {"bar": "missed, with an error in a change of 23%, against a bar of 9% and 39% for predicting no change", "least_change_taken_as_resolved": "26%"}, "mean bond length": {"bar": "missed, with an error in a change of 2.7% among films, against a bar of 2% and 22% for predicting no change", "least_change_taken_as_resolved": "4%"}, "mean coordination number": {"bar": "missed, with an error in a change of 13% (15% among films), against a bar of 10% and 69% for predicting no change", "least_change_taken_as_resolved": "17%"}}}, "atoms_in_the_cell": {"Al": 5, "B": 3, "Ge": 10, "O": 64, "Si": 16}, "density_g_per_cm3": 2.691, "youngs_modulus_gpa": 50.622, "mean_coordination": 3.941, "mean_bond_length_angstrom": 1.662, "formation_energy_ev_per_atom": -2.554, "static_dielectric_constant": 5.039, "refractive_index": 1.528, "tauc_gap_ev": 5.51, "bulk_modulus_gpa": 25.955, "shear_modulus_gpa": 21.542, "electronic_dielectric_constant": 2.302, "hse06_gap_between_levels_at_gamma_ev": 5.293, "failures": [], "structure_from_the_learned_potential": {"cubic_cell_side_angstrom": 11.376, "positions_angstrom": {"Al": [[11.219, 2.806, 9.044], [1.043, 1.303, 5.558], [7.961, 7.833, 3.431], [9.417, 4.791, 10.709], [1.129, 4.601, 10.624]], "B": [[5.114, 7.635, 3.049], [6.214, 1.562, 6.266], [0.376, 0.67, 10.362]], "Ge": [[1.63, 7.689, 0.464], [10.829, 7.757, 9.997], [2.619, 4.657, 4.197], [8.238, 1.809, 4.393], [6.771, 10.891, 8.22], [9.119, 4.667, 2.716], [7.115, 10.854, 0.2], [0.128, 1.226, 2.654], [6.43, 5.777, 1.61], [1.824, 4.623, 7.289]], "O": [[3.07, 10.259, 9.395], [10.883, 3.768, 10.548], [8.877, 9.141, 2.746], [8.344, 3.299, 3.468], [8.029, 9.83, 7.691], [2.134, 6.278, 7.185], [8.665, 7.366, 4.905], [5.077, 8.676, 10.254], [9.712, 9.026, 9.543], [10.231, 2.017, 1.707], [0.898, 1.488, 9.46], [8.459, 0.325, 3.514], [2.668, 9.131, 0.343], [5.967, 0.365, 1.15], [7.869, 6.084, 2.701], [3.675, 0.339, 11.357], [3.164, 3.576, 7.376], [10.983, 6.481, 5.825], [1.449, 8.753, 4.091], [0.164, 1.978, 4.177], [10.386, 0.858, 10.671], [0.942, 4.273, 8.737], [0.24, 2.2, 6.866], [11.375, 8.255, 0.2], [4.049, 2.324, 1.591], [5.635, 2.381, 10.887], [9.443, 4.791, 1.077], [6.45, 6.665, 0.118], [4.0, 3.942, 4.952], [1.166, 4.435, 5.472], [9.974, 6.268, 9.992], [3.949, 8.299, 3.3], [9.955, 4.092, 6.012], [5.039, 6.322, 2.512], [2.134, 3.522, 0.148], [2.186, 3.936, 2.716], [6.294, 8.211, 3.271], [7.358, 7.857, 9.336], [9.233, 7.549, 7.428], [10.64, 9.015, 5.633], [8.755, 11.199, 1.009], [2.709, 1.731, 5.49], [6.968, 0.83, 7.132], [6.6, 1.83, 4.982], [10.872, 10.945, 2.588], [7.777, 4.252, 10.273], [3.512, 7.991, 8.313], [1.063, 11.052, 10.989], [9.647, 2.761, 8.277], [2.627, 6.354, 4.376], [1.618, 1.476, 1.811], [1.717, 8.829, 6.651], [7.059, 11.335, 9.907], [0.907, 10.996, 5.415], [7.145, 9.138, 0.355], [0.808, 7.879, 8.884], [9.221, 1.612, 5.804], [5.259, 10.056, 7.989], [8.097, 2.104, 0.207], [1.691, 6.229, 10.873], [5.052, 2.086, 6.699], [10.567, 5.077, 3.619], [1.852, 7.12, 2.074], [6.512, 4.094, 1.23]], "Si": [[2.455, 7.687, 3.449], [2.605, 10.562, 10.912], [6.981, 3.265, 11.243], [8.571, 8.545, 8.499], [4.251, 9.248, 8.969], [6.501, 8.053, 10.688], [1.989, 7.762, 7.804], [9.838, 7.649, 5.931], [10.042, 2.629, 6.735], [4.807, 1.367, 0.524], [3.742, 2.76, 6.081], [2.496, 2.832, 1.535], [9.276, 10.648, 2.603], [10.947, 5.022, 5.183], [9.453, 1.329, 0.491], [0.832, 9.431, 5.443]]}}, "structure_relaxed_by_dft": {"cubic_cell_side_angstrom": 11.346, "positions_angstrom": {"Al": [[11.218, 2.753, 8.954], [1.009, 1.373, 5.587], [7.939, 7.786, 3.374], [9.397, 4.715, 10.603], [1.133, 4.516, 10.606]], "B": [[5.092, 7.613, 2.982], [6.21, 1.578, 6.268], [0.362, 0.617, 10.319]], "Ge": [[1.586, 7.608, 0.517], [10.781, 7.712, 10.027], [2.648, 4.662, 4.171], [8.208, 1.806, 4.365], [6.788, 10.883, 8.2], [9.105, 4.626, 2.644], [7.123, 10.798, 0.205], [0.138, 1.23, 2.695], [6.4, 5.741, 1.573], [1.818, 4.658, 7.273]], "O": [[3.05, 10.215, 9.38], [10.865, 3.688, 10.496], [8.882, 9.085, 2.725], [8.302, 3.282, 3.418], [8.039, 9.817, 7.657], [1.943, 6.336, 7.201], [8.567, 7.352, 4.893], [5.069, 8.645, 10.198], [9.679, 8.988, 9.549], [10.228, 2.006, 1.709], [0.883, 1.403, 9.384], [8.434, 0.298, 3.526], [2.632, 9.039, 0.346], [5.962, 0.313, 1.167], [7.856, 6.048, 2.653], [3.654, 0.28, 0.026], [3.262, 3.752, 7.318], [10.958, 6.529, 5.681], [1.49, 8.773, 4.16], [0.14, 2.039, 4.196], [10.347, 0.827, 10.637], [1.002, 4.209, 8.734], [0.211, 2.28, 6.898], [11.271, 8.135, 0.307], [4.066, 2.284, 1.619], [5.611, 2.312, 10.85], [9.42, 4.765, 1.005], [6.426, 6.614, 0.07], [4.046, 3.914, 4.869], [1.174, 4.452, 5.443], [9.97, 6.201, 9.899], [3.942, 8.287, 3.274], [9.923, 4.161, 5.988], [4.993, 6.29, 2.462], [2.138, 3.42, 0.14], [2.191, 3.945, 2.69], [6.288, 8.181, 3.148], [7.345, 7.82, 9.259], [9.279, 7.554, 7.386], [10.543, 9.052, 5.523], [8.756, 11.153, 1.03], [2.664, 1.812, 5.563], [6.99, 0.867, 7.131], [6.579, 1.852, 4.976], [10.862, 10.915, 2.636], [7.747, 4.183, 10.204], [3.509, 8.004, 8.205], [1.045, 10.986, 10.988], [9.592, 2.819, 8.268], [2.665, 6.355, 4.418], [1.652, 1.439, 1.886], [1.547, 8.894, 6.739], [7.102, 11.31, 9.887], [0.86, 11.04, 5.417], [7.162, 9.076, 0.319], [0.896, 7.946, 9.064], [9.201, 1.662, 5.78], [5.26, 10.078, 7.97], [8.07, 2.072, 0.241], [1.677, 6.132, 10.925], [5.039, 2.084, 6.707], [10.561, 5.028, 3.548], [1.794, 7.097, 2.152], [6.48, 4.055, 1.204]], "Si": [[2.453, 7.687, 3.491], [2.583, 10.482, 10.906], [6.951, 3.216, 11.194], [8.574, 8.522, 8.458], [4.247, 9.237, 8.919], [6.493, 8.007, 10.618], [1.935, 7.813, 7.841], [9.789, 7.662, 5.854], [9.969, 2.704, 6.722], [4.795, 1.312, 0.541], [3.767, 2.813, 6.075], [2.514, 2.792, 1.553], [9.27, 10.598, 2.615], [10.932, 5.039, 5.117], [9.44, 1.315, 0.497], [0.776, 9.471, 5.448]]}}, "run_times": ["melt and quench on the learned potential PET-MAD-S 1.6 (with VASP's single points, to correct its pressure), 6 runs (98 to 103 atoms): 5,359 to 7,446 s each on 4 vCPUs (AMD EPYC).", "r²SCAN+rVV10 relaxation in VASP, 6 runs (98 to 103 atoms): 645 to 4,842 s each on 16 vCPUs (AMD EPYC, Intel Xeon).", "r²SCAN response to a field in VASP, 4 runs (98 to 103 atoms): 2,000 to 2,400 s each on 16 vCPUs (AMD EPYC).", "r²SCAN+rVV10 force constants in VASP, 4 runs (98 to 103 atoms): 884 to 1,801 s each on 16 vCPUs (AMD EPYC, Intel Xeon).", "r²SCAN+rVV10 elastic constants in VASP, 5 runs (98 to 103 atoms): 1,724 to 3,140 s each on 16 vCPUs (AMD EPYC).", "HSE06 levels in VASP, 4 runs (98 to 103 atoms): 164 to 216 s each on 16 vCPUs (AMD EPYC, Intel Xeon).", "r²SCAN optical spectrum in VASP, 4 runs (98 to 103 atoms): 489 to 977 s each on 16 vCPUs (AMD EPYC).", "r²SCAN response to a field in VASP (again, by damped steps, as the Born charges had missed their sum rule), 2 runs (98 to 103 atoms): 3,155 to 5,095 s each on 16 vCPUs (AMD EPYC).", "r²SCAN+rVV10 elastic constants in VASP, with no result: 1,540 s on 16 vCPUs (AMD EPYC)."]}